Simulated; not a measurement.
{"formula": "Rh2Pd3Pt3", "space_group": "Pmmm", "property": "relaxed structure and formation energy", "method": {"name": "r²SCAN", "program": "dft", "known_error": "On alloys and other crystals with few anions or none in our tests, it missed measured formation enthalpies by 0.05 eV per atom and volumes by 1.5% on average. Its competing phases and elements may have used any of our builds. Put on one zero, their energies agreed within 0.13 meV per atom in nine of ten, but about one magnetic run in fifty ended in another state."}, "notes": ["A learned potential took the relaxation's first steps, and DFT finished it. No distortion of lower symmetry was looked for, except any that an order of spins or orbitals brings, so the crystal may be unstable against one.", "The values with spin–orbit coupling rest on a further run, with no atom moved and the spins started along c. All the others leave it out.", "The hull is built from a list of measured and predicted phases of these elements, in the same method. Most of those were relaxed by a learned potential and then loosely by DFT, which in a few left the potential's cell as it was.", "In our tests the cohesive energies of 22 transition metals missed by 0.4 eV per atom on average, and a compound carries its elements' errors in proportion.", "The states at the Fermi level are averaged over about 0.1 eV.", "A label such as Pd1 counts that element's sites, in the structure's order.", "The formation energy is relative to fcc Rh, fcc Pd (ferromagnetic in r²SCAN, unlike the real metal; the moments lower that metal by about 10 meV per Pd atom) and fcc Pt.", "Our list of phases has no other structure of this formula, so none was compared.", "The magnetic orders were compared without spin–orbit coupling, which is strong on Rh, and can change which is lowest.", "r²SCAN can give a metal moments that are too large, or that the real one lacks, and can choose the wrong order."], "values": {"formation_energy_eV_per_atom": 0.017, "energy_above_hull_meV_per_atom": 49, "cohesive_energy_eV_per_atom": 5.01, "band_gap_eV": 0.0, "states_at_fermi_level_per_eV_per_atom": 1.32, "unenhanced_sommerfeld_coefficient_mJ_per_K2_per_mol_of_atoms": 3.12, "density_g_per_cm3": 15.54, "volume_Å3_per_atom": 14.83, "magnetic_order": "ferromagnetic", "kind_of_order_is_decided_in_this_method": true, "net_moment_μB_per_formula_unit": 4.34, "formation_energy_with_spin_orbit_eV_per_atom": 0.009, "band_gap_with_spin_orbit_eV": 0.0, "states_at_fermi_level_with_spin_orbit_per_eV_per_atom": 1.35, "dimensions_of_bonding": 3, "is_polar": false, "nearest_neighbours_Å": {"Pd–Pd": 2.75, "Pd–Pt": 2.75, "Rh–Pt": 2.75}, "neighbours": {"Rh": "6 Pt (4 at 2.75 and 2 at 2.76 Å) and 6 Pd at 2.76 Å [cuboctahedron]", "Pd1": "4 Pd at 2.75 Å, 4 Rh at 2.76 Å and 4 Pt at 2.76 Å [cuboctahedron]", "Pd2": "2 Pd at 2.75 Å, 6 Pt (2 at 2.75 and 4 at 2.76 Å) and 4 Rh at 2.76 Å [cuboctahedron]", "Pt1": "4 Pd at 2.76 Å, 4 Rh at 2.76 Å and 4 Pt at 2.76 Å [cuboctahedron]", "Pt2": "4 Rh at 2.75 Å and 8 Pd (4 at 2.75 and 4 at 2.76 Å) [cuboctahedron]", "Pt3": "4 Rh at 2.75 Å, 4 Pt at 2.76 Å and 4 Pd at 2.76 Å [cuboctahedron]"}, "shortest_distances_of_other_pairs_Å": {"Rh–Rh": 3.88}, "lowest_mixture_of_other_formulas": [{"formula": "Pd5Pt3", "space_group": "R-3m", "share_of_atoms": 0.333, "formation_energy_eV_per_atom": -0.035, "structure_is_from": "Alexandria"}, {"formula": "PdPt", "space_group": "R-3m", "share_of_atoms": 0.333, "formation_energy_eV_per_atom": -0.04, "structure_is_from": "the Materials Project"}, {"formula": "Rh3Pt", "space_group": "I4/mmm", "share_of_atoms": 0.333, "formation_energy_eV_per_atom": -0.023, "structure_is_from": "the Materials Project"}], "energy_above_that_mixture_meV_per_atom": 49}, "structure": {"cell": {"a": 3.915, "b": 3.899, "c": 7.774}, "sites": [["Rh", "2q", 0, 0, 0.2501], ["Pd", "1b", 0.5, 0, 0], ["Pd", "2t", 0.5, 0.5, 0.2492], ["Pt", "1d", 0.5, 0, 0.5], ["Pt", "1e", 0, 0.5, 0], ["Pt", "1g", 0, 0.5, 0.5]], "relaxed_in": "r²SCAN", "before_relaxation": {"source": "a calculated one from the Alexandria database", "space_group": "Pmmm", "cell": {"a": 3.907, "b": 3.925, "c": 7.9}, "sites": [["Rh", "2q", 0, 0, 0.2515], ["Pd", "1b", 0.5, 0, 0], ["Pd", "2t", 0.5, 0.5, 0.2484], ["Pt", "1d", 0.5, 0, 0.5], ["Pt", "1e", 0, 0.5, 0], ["Pt", "1g", 0, 0.5, 0.5]]}}, "run_times": {"relaxation_and_ground_state": ["The learned potential PET-MAD, first guess at the structure, which DFT may not use (8 atoms): 11 s on 4 vCPUs (Intel Xeon).", "r²SCAN single point, 15 runs (8 atoms): from 14 s (294 k-points, light settings) to 42 s (294 k-points, spin-polarised, light settings) on 4 vCPUs (Intel Xeon), summing to 7.2 min.", "r²SCAN single point (8 atoms, 800 k-points, spin-polarised): 20 s on 16 vCPUs (Intel Xeon).", "r²SCAN relaxation, 5 runs (8 atoms): from 15 s (320 k-points, spin-polarised, 5 steps) to 53 s (800 k-points, spin-polarised, 4 steps) on 16 vCPUs (Intel Xeon), summing to 2.2 min.", "r²SCAN single point with band energies (8 atoms, 800 k-points, bands at 330 k-points, spin-polarised): 30 s on 16 vCPUs (Intel Xeon).", "r²SCAN single point with density of states, 2 runs (8 atoms, 144 k-points, 1,152-point k-mesh for the density of states, spin-polarised): 23 to 42 s each on 16 vCPUs (Intel Xeon).", "r²SCAN+SOC single point with density of states (8 atoms, 144 k-points, 1,152-point k-mesh for the density of states): 60 s on 16 vCPUs (Intel Xeon).", "Together these used 1.9 vCPU-hours."]}}